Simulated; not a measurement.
{"formula": "BaPt2P", "space_group": "I4_1/amd", "property": "surface energy and work function", "of": {"face": "(1 1 6)", "termination": "half a plane of Pt, with BaPtP at 1.04 Å beneath it as cut"}, "method": {"name": "r²SCAN+rVV10 on a slab", "program": "dft", "known_error": "In our r²SCAN tests, work functions were 0.2 eV too low on average and up to 0.7 (37 faces of 16 crystals), and five elements' mean surface energies within 21% of measurement; compounds' are untested."}, "notes": ["The surface stress is rough: in our test on one face of a metal, it went from 0.8 to 1.9 N/m with the mesh and the thickness.", "The cut leaves half of one plane on each side, and a face that ends in a whole plane can have very different values.", "The cut breaks 12.1 Ba–Pt (3.48 Å), 6.1 Pt–P (2.30 Å), 4.0 Ba–P (3.69 Å) and 2.0 Pt–Pt (2.61 Å) bonds per nm², for the two new faces together.", "The slab is bare and stoichiometric. A learned potential (PET-OMat) chose its cut and starting positions, from which r²SCAN+rVV10 relaxed it. A reconstruction may have been missed, and no other thickness was tried.", "The values leave out spin–orbit coupling."], "caution": "Some of these results are doubtful; see the notes after them.", "structure": {"origin_choice": 2, "cell": {"a": 5.219, "c": 15.178}, "sites": [["Ba", "4a", 0, 0.75, 0.125], ["Pt", "8d", 0, 0, 0.5], ["P", "4b", 0, 0.25, 0.375]], "relaxed_in": "r²SCAN+rVV10", "starting_structure": "a calculated one from the Alexandria database", "slab": {"atoms": 40, "thickness_A": 10.4, "surface_cell": {"a": 7.38, "b": 13.42, "gamma": 90.0}}}, "values": {"surface_energy_J_per_m2": 0.97, "work_function_eV": 3.66, "tensile_surface_stress_averaged_over_directions_N_per_m": 1.5, "outer_atoms_move_out_from_slab_middle_A": {"Pt": -0.18}}, "ground_state": {"method": "r²SCAN+rVV10", "program": "dft", "energy_above_hull_meV_per_atom": 22, "magnetic_order": "none"}, "notes_on_the_results": {"notes": ["Relaxing forms new Pt–P bonds of 2.29 Å in place of severed ones.", "It moves Pt atoms by up to 1.3 Å, so the values are of a face that has rearranged, and may no longer end as it was cut.", "Another cut of this face gives 1.02 J/m², as the mean of its two sides."]}, "run_times": {"this_property": ["The learned potential PET-OMat, first guess at the structure, which DFT may not use (8 atoms): 13 s on 4 vCPUs (AMD EPYC).", "The learned potential PET-OMat, screening and relaxations of candidate slabs, 3 runs (at most 112 atoms): from 42 s (1 face) to 7.2 min (12 faces) on 16 vCPUs, summing to 8.6 min.", "r²SCAN+rVV10 relaxation in a fixed cell, 5 runs (cell with vacuum): from 38 s (16 atoms, 49 k-points, 7 steps) to 2.9 min (48 atoms, 20 k-points, 8 steps) on 16 vCPUs (Intel Xeon), summing to 8.7 min.", "r²SCAN+rVV10 single point, 9 runs: from 23 s (16 atoms, 121 k-points, cell with vacuum) to 3.0 min (48 atoms, 42 k-points, cell with vacuum) on 16 vCPUs (Intel Xeon), summing to 14 min.", "Together these used 8.3 vCPU-hours.", "These runs were for 5 cuts of its faces together."]}}